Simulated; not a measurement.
{"formula": "SrVO3", "space_group": "P-1", "property": "phonon spectrum", "method": {"name": "harmonic phonons by finite displacements in r²SCAN+U", "program": "The DFT code for the forces and phonopy 4.13 for the interpolation, with our own scripts for the force constants and sums", "known_error": "In our tests of r²SCAN on magnetic insulators, mostly with a U, the highest optical frequency at Γ, without any longitudinal shift, was typically 1% from the measured one and at worst 35% (17 crystals), and the entropy, which lacks the spins' part, up to 22% too low (4)."}, "notes": ["The force constants are from frozen waves at 8 distinct wavevectors, on a superlattice that is at least 10 Å across.", "The LO–TO splitting is from Born charges and ε∞ found by perturbation theory with PBEsol+U, on the crystal as relaxed in PBEsol+U, with a U of 2.4 eV on V, so the longitudinal modes and the highest frequency are less sure than the rest.", "The optical frequencies at Γ are without the shift of the longitudinal modes.", "The sums over the modes are given whether or not the crystal survives to each temperature, and leave out anharmonicity, thermal expansion and the spins' part.", "An instability between the calculated wavevectors could be missed, as could a weak one to a uniform strain.", "The Debye temperature is that of a Debye spectrum with the same mean frequency, and can lie far from the usual one, which rests on the sound waves.", "Wavevectors q are in the reciprocal axes of the conventional cell.", "The remaining notes are on the crystal's structure and ground state.", "r²SCAN+U can choose the wrong magnetic order, or give one to a crystal that really has none.", "A U can give moments to a compound with one d electron that really has none, as it does the metal SrVO₃, and VO₂, whose ions really pair."], "caution": "Some of these results are doubtful; see the notes after them.", "values": {"has_imaginary_modes": false, "highest_frequency_cm-1": 881, "optical_frequencies_at_gamma_cm-1": [95, 115, 131, 132, 138, 170, 190, 191, 222, 240, 257, 268, 289, 338, 341, 372, 374, 446, 472, 476, 507, 631, 645, 651, 688, 783, 823], "highest_longitudinal_frequency_at_gamma_cm-1": 881, "frequencies_at_zone_boundary_cm-1": {"q = (1/2, 1/2, 1/2)": [46, 74, 81, 93, 111, 126, 132, 161, 186, 199, 220, 224, 235, 258, 273, 297, 312, 316, 386, 393, 471, 478, 530, 530, 611, 636, 687, 694, 817, 824], "q = (1/2, 0, 1/2)": [47, 62, 100, 110, 123, 135, 148, 153, 168, 174, 226, 232, 238, 260, 266, 299, 314, 320, 382, 385, 473, 483, 526, 530, 614, 637, 674, 704, 814, 826], "q = (0, 1/2, 1/2)": [59, 75, 89, 98, 112, 115, 138, 145, 179, 187, 196, 209, 225, 265, 278, 288, 349, 356, 358, 359, 448, 473, 484, 511, 621, 659, 675, 703, 840, 856], "q = (0, 0, 1/2)": [61, 73, 82, 105, 109, 126, 135, 156, 172, 177, 199, 211, 232, 252, 274, 293, 345, 353, 365, 381, 450, 472, 480, 508, 637, 644, 645, 704, 837, 849], "q = (0, 1/2, 0)": [62, 74, 82, 89, 95, 126, 146, 151, 175, 188, 191, 221, 245, 269, 273, 292, 334, 337, 369, 370, 450, 475, 485, 512, 621, 663, 680, 713, 796, 839], "q = (1/2, 0, 0)": [66, 86, 103, 103, 109, 117, 130, 151, 184, 189, 206, 220, 254, 267, 279, 289, 311, 324, 385, 388, 478, 483, 518, 529, 638, 639, 699, 714, 794, 805], "q = (1/2, 1/2, 0)": [76, 88, 90, 107, 119, 135, 141, 155, 168, 179, 205, 231, 250, 267, 278, 280, 314, 315, 387, 395, 475, 478, 545, 547, 611, 618, 681, 698, 803, 810]}, "dispersion_cm-1": {"(ζ, 0, 0)": {"ζ = 0": [0, 0, 0, 95, 121, 132, 138, 149, 170, 190, 192, 222, 240, 257, 269, 289, 341, 369, 373, 374, 467, 472, 507, 564, 631, 651, 679, 718, 783, 823], "ζ = 1/4*": [41, 53, 76, 100, 124, 134, 135, 150, 173, 187, 206, 216, 228, 260, 285, 287, 333, 338, 379, 388, 471, 477, 509, 552, 631, 647, 690, 716, 786, 816], "ζ = 1/2": [66, 86, 103, 103, 109, 117, 130, 151, 184, 189, 206, 220, 254, 267, 279, 289, 311, 324, 385, 388, 478, 483, 518, 529, 638, 639, 699, 714, 794, 805]}, "(0, ζ, 0)": {"ζ = 0": [0, 0, 0, 95, 117, 132, 133, 138, 170, 190, 222, 240, 252, 257, 272, 289, 339, 341, 372, 374, 448, 472, 483, 507, 631, 651, 684, 721, 794, 823], "ζ = 1/4*": [35, 48, 90, 98, 103, 115, 131, 144, 164, 188, 218, 233, 247, 263, 275, 290, 337, 338, 369, 373, 450, 473, 485, 509, 627, 657, 682, 716, 795, 832], "ζ = 1/2": [62, 74, 82, 89, 95, 126, 146, 151, 175, 188, 191, 221, 245, 269, 273, 292, 334, 337, 369, 370, 450, 475, 485, 512, 621, 663, 680, 713, 796, 839]}, "(0, 0, ζ)": {"ζ = 0": [0, 0, 0, 95, 118, 132, 138, 146, 170, 190, 222, 236, 240, 257, 278, 289, 341, 343, 374, 374, 450, 472, 477, 507, 631, 645, 651, 709, 823, 852], "ζ = 1/4*": [33, 44, 78, 98, 111, 125, 135, 149, 167, 193, 212, 224, 236, 250, 277, 291, 345, 347, 369, 378, 450, 472, 478, 507, 634, 645, 648, 707, 830, 851], "ζ = 1/2": [61, 73, 82, 105, 109, 126, 135, 156, 172, 177, 199, 211, 232, 252, 274, 293, 345, 353, 365, 381, 450, 472, 480, 508, 637, 644, 645, 704, 837, 849]}}, "density_of_states": {"bin_width_cm-1": 50, "percent_of_modes": [1, 10, 12, 11, 9, 9, 7, 7, 0, 8, 5, 0, 6, 4, 3, 1, 5, 0]}, "mean_frequency_cm-1": 346, "mean_frequency_by_element_cm-1": {"Sr": 123, "V": 349, "O": 419}, "debye_temperature_of_the_mean_frequency_K": 664, "widest_gap_cm-1": 50, "branch_groups": [{"branches": 20, "range_cm-1": [0, 396], "kinetic_energy_percent": {"O": 49, "Sr": 30, "V": 22}}, {"branches": 8, "range_cm-1": [446, 747], "kinetic_energy_percent": {"O": 85, "V": 15}}, {"branches": 2, "range_cm-1": [783, 881], "kinetic_energy_percent": {"O": 76, "V": 24}}], "zero_point_energy_meV_per_atom": 64.3, "vibrational_free_energy_meV_per_atom": {"50 K": 64, "100 K": 62, "200 K": 51, "298 K": 32, "600 K": -62, "1000 K": -241}, "vibrational_entropy_J_per_K_mol_atoms": {"50 K": 1.9, "100 K": 6.3, "200 K": 14.8, "298 K": 21.8, "600 K": 36.8, "1000 K": 48.9}, "isochoric_heat_capacity_J_per_K_mol_atoms": {"50 K": 3.9, "100 K": 9.1, "200 K": 15.7, "298 K": 19.2, "600 K": 23.1, "1000 K": 24.2}, "isochoric_specific_heat_at_298_K_J_per_g_K": 0.516, "mean_on_site_force_constant_N_per_m": {"Sr": 97, "V": 516, "O": 209}, "rms_displacement_along_one_axis_at_298_K_Å": null, "rms_displacement_along_one_axis_at_0_K_Å": null, "rms_displacement_by_axis_at_298_K_Å": null}, "structure": {"cell": {"a": 5.158, "b": 5.398, "c": 5.732, "alpha": 112.85, "beta": 99.1, "gamma": 91.74}, "sites": [["Sr", "2i", 0.2283, 0.331, 0.1823], ["V", "2i", 0.2568, 0.9654, 0.5841], ["O", "2i", 0.0071, 0.7716, 0.2935], ["O", "2i", 0.2575, 0.8563, 0.8266], ["O", "2i", 0.4653, 0.2469, 0.5717]], "relaxed_in": "r²SCAN+U (U = 1 eV on V)", "starting_structure": "a calculated one from the Alexandria database"}, "ground_state": {"method": "r²SCAN+U", "program": "dft", "energy_above_hull_meV_per_atom": 80, "magnetic_order": "antiferromagnetic"}, "notes_on_the_results": {"notes": ["No mode is imaginary at the wavevectors that were calculated. Between them the interpolation dips to 9i cm⁻¹ in a few modes, which is probably its own error.", "The zone's boundary is listed only where a wave doubles the cell. The softest mode there has 48% of its kinetic energy on Sr, 38% on O and 15% on V. O moves furthest.", "The displacements are unsettled and may be far off, and the sums at 50 to 200 K are less sure than the rest, since they rest on the longest waves, which the interpolation makes too soft.", "The forces are those of its calculated antiferromagnetic order at 0 K.", "The dispersion's lines are in the reciprocal axes of the conventional cell, and run from Γ up to the wave that doubles the primitive cell. A point with * is interpolated, which is least sure for the lowest branches, and can make a real mode imaginary. At ζ = 0 the longitudinal modes have their shift for that direction. Here the interpolation may well make the lowest modes too soft.", "The remaining notes are on the crystal's structure and ground state.", "The crystal lies 80 meV per atom above another structure of this formula, one built by analogy with a form of CaVO₃, in space group Cmmm.", "Another structure of this formula, a measured one (COD 1512117) in space group Pm-3m, lies 68 meV per atom below the crystal.", "Against the structure on which the magnetic orders were first compared, the lowest one's relaxation strains the crystal by up to 1.4% and shifts atoms by up to 0.05 Å."]}, "run_times": {"this_property": ["r²SCAN+U single point, 145 runs (spin-polarised): from 12 s (20 atoms, 108 k-points) to 2.9 min (40 atoms, 54 k-points) on 16 vCPUs, summing to 2.4 h.", "PBEsol+U single point, 4 runs (20 atoms, spin-polarised): from 5 s (18 k-points, light settings) to 12 s (40 k-points) on 4 vCPUs (AMD EPYC), summing to 31 s.", "PBEsol+U single point (20 atoms, 144 k-points, spin-polarised): 21 s on 16 vCPUs (Intel Xeon).", "PBEsol+U search for the lowest filling of the orbitals, 2 runs (20 atoms, 12 k-points, spin-polarised, light settings): 6 to 11 s each on 4 vCPUs (AMD EPYC).", "PBEsol+U relaxation (20 atoms, 40 k-points, spin-polarised, 7 steps): 10 s on 16 vCPUs (AMD EPYC).", "PBEsol+U single point with band energies, 3 runs (20 atoms, 144 k-points, spin-polarised): from 11 s (bands at 15 k-points) to 48 s (bands at 136 k-points) on 16 vCPUs, summing to 84 s.", "PBEsol+U DFPT permittivity and Born charges with their ground state (20 atoms, 75 k-points, further k-points of its own for the field's response, spin-polarised): 41 s on 16 vCPUs (AMD EPYC).", "phonopy, phonon spectrum and thermal properties from given force constants (10 atoms): 5 s on 4 vCPUs (AMD EPYC).", "phonopy, phonon density of states from given force constants (10 atoms): 3 s on 4 vCPUs (AMD EPYC).", "phonopy, phonon dispersion from given force constants (10 atoms): 2 s on 4 vCPUs (AMD EPYC).", "Together these used 39 vCPU-hours."]}}